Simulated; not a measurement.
{"formula": "FePd4ZnGa2", "space_group": "P4/mmm", "property": "Bader charges", "method": {"name": "r²SCAN, with Bader's analysis of the density", "program": "our DFT code", "known_error": "In our tests on over 100 crystals, our DFT code's and VASP's mean charges of an element differed by 0.01 e in the median, and by about 0.3 e at most, in perchlorates, where our DFT code's match a calculation with all the electrons."}, "notes": ["Sites are numbered by element in the order of the structure's list, and are given only where an element's atoms differ by 0.05 e or more.", "A Bader charge is not an oxidation state: in a salt it's usually smaller, and in an alloy it also counts how the atoms share the space.", "Our own script averages the atoms' charges, and gives any maximum of the density on a bond between two like atoms of a non-metal or metalloid to those atoms.", "Electrons between the atoms, as in an electride, count as an atom's unless the density has a maximum there.", "The remaining notes are on the crystal's structure and ground state.", "r²SCAN puts the magnetic metals Cr, Fe and Co too low in energy beside many of their compounds, so one that has been made can seem unstable, most of all where that element is among its competing phases.", "r²SCAN can give a metal moments that are too large, or that the real one lacks, and can choose the wrong order."], "values": {"mean_charges_e": {"Fe": 0.7, "Pd": -0.56, "Zn": 0.5, "Ga": 0.53}, "charges_of_unlike_sites_e": {"Ga1": 0.5, "Ga2": 0.56}, "mean_basin_volumes_Å3": {"Fe": 10.8, "Pd": 16.8, "Zn": 11.2, "Ga": 12.2}}, "structure": {"cell": {"a": 4.461, "c": 5.693}, "sites": [["Fe", "1a", 0, 0, 0], ["Pd", "4i", 0, 0.5, 0.2481], ["Zn", "1d", 0.5, 0.5, 0.5], ["Ga", "1b", 0, 0, 0.5], ["Ga", "1c", 0.5, 0.5, 0]], "relaxed_in": "r²SCAN", "starting_structure": "a calculated one from the Open Quantum Materials Database"}, "ground_state": {"method": "r²SCAN", "program": "our DFT code", "energy_above_hull_meV_per_atom": 71, "magnetic_order": "antiferromagnetic"}, "run_times": {"this_property": ["Our DFT code, r²SCAN single point with Bader charges (16 atoms, 384 k-points, spin-polarised): 19 s on 16 vCPUs (AMD EPYC)."]}}